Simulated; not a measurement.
{"formula": "Ba3Se", "space_group": "R-3m", "property": "Bader charges", "method": {"name": "r²SCAN+rVV10, with Bader's analysis of the density", "program": "our DFT code", "known_error": "In our tests on over 100 crystals, our DFT code's and VASP's mean charges of an element differed by 0.01 e in the median, and by about 0.3 e at most, in perchlorates, where our DFT code's match a calculation with all the electrons."}, "notes": ["Sites are numbered by element in the order of the structure's list, and are given only where an element's atoms differ by 0.05 e or more.", "A Bader charge is not an oxidation state: in a salt it's usually smaller, and in an alloy it also counts how the atoms share the space.", "Our own script averages the atoms' charges, and gives any maximum of the density on a bond between two like atoms of a non-metal or metalloid to those atoms.", "The remaining notes are on the crystal's structure and ground state.", "r²SCAN+rVV10 can give a metal moments that are too large, or that the real one lacks, and can choose the wrong order."], "caution": "Some of these results are doubtful; see the notes after them.", "values": {"mean_charges_e": null}, "structure": {"cell": {"a": 4.572, "c": 35.138}, "sites": [["Ba", "3a", 0, 0, 0], ["Ba", "6c", 0, 0, 0.2215], ["Se", "3b", 0, 0, 0.5]], "relaxed_in": "r²SCAN+rVV10", "starting_structure": "a calculated one from the Alexandria database"}, "ground_state": {"method": "r²SCAN+rVV10", "program": "our DFT code", "energy_above_hull_meV_per_atom": 79, "magnetic_order": "antiferromagnetic"}, "notes_on_the_results": {"notes": ["A run for this analysis departs from the ground state's: the energy differs by over 25 meV per atom and a moment differs by 0.26 μB. So one of the two isn't converged, or they are in different states. For that reason its figures, which follow, don't count as the crystal's values.", "Bader charges, in e, as each element's mean: Ba +0.51 and Se −1.53.", "Where an element's atoms differ, their charges by site are: Ba1 −0.59 and Ba2 +1.06.", "The atoms' regions have mean volumes, in Å³, of: Ba 56.3 and Se 43.2.", "The remaining notes are on the crystal's structure and ground state.", "In its magnetic order, a distortion strains the crystal by up to 0.4% and shifts atoms by up to 0.05 Å, which is averaged out in the structure that is given."]}, "run_times": {"this_property": ["Our DFT code, r²SCAN+rVV10 single point with Bader charges (16 atoms, 400 k-points, spin-polarised): 16 min on 32 vCPUs (Intel Xeon).", "Our DFT code, r²SCAN+rVV10 single point with Bader charges (16 atoms, 400 k-points, spin-polarised): 16 min on 16 vCPUs (AMD EPYC).", "Together these used 13 vCPU-hours."]}}